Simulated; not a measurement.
{"formula": "Li3U2ZrS6", "space_group": "C2/m", "property": "altermagnetism and spin splitting", "method": {"name": "r²SCAN", "program": "dft", "known_error": "Its classing of a given order agreed with a second analysis for all 137 antiferromagnets in our tests, so it is as sure as the calculated order and structure."}, "notes": ["These values belong to the calculated collinear order, which may well not be the real one, and another order would have others.", "The values leave out spin–orbit coupling.", "The remaining notes are on the crystal's structure and ground state.", "A partly filled 5f shell has several states in r²SCAN, and a calculation can end in one that is up to 0.1 eV per atom above the lowest, with another gap and another ranking of the magnetic orders. In our tests, r²SCAN's volumes for metals with moments on uranium ran from 4% too small to 7% too large.", "The moments on uranium are the spins alone, without the orbital moment, which opposes the spin and is usually as large or larger. The real moments on uranium, and their order, may be quite different, and in many such metals they vanish.", "DFT can miss strong correlation in the 5f bands of uranium, so the real states at the Fermi level may be quite different.", "r²SCAN can give a metal moments that are too large, or that the real one lacks, and can choose the wrong order."], "values": {"is_altermagnet": false, "largest_spin_moment_within_a_sphere_μB": 2.33}, "structure": {"cell": {"a": 6.6, "b": 11.518, "c": 6.646, "beta": 109.28}, "sites": [["Li", "2a", 0, 0, 0], ["Li", "4g", 0, 0.3409, 0], ["U", "4h", 0, 0.1679, 0.5], ["Zr", "2d", 0, 0.5, 0.5], ["S", "4i", 0.2646, 0, 0.7527], ["S", "8j", 0.2432, 0.3417, 0.7565]], "relaxed_in": "r²SCAN", "starting_structure": "a calculated one from the Alexandria database"}, "ground_state": {"method": "r²SCAN", "program": "dft", "energy_above_hull_meV_per_atom": 51, "magnetic_order": "antiferromagnetic"}, "notes_on_the_results": {"notes": ["In the calculated order, spins are parallel out to 3.80 Å, and opposed in all of the U–U pairs at 3.87 Å. The real crystal's pattern can be another.", "It isn't an altermagnet, since a translation takes one spin's atoms to the other's, which makes the two spins' bands the same at every k-point. None of the orders that were searched is one."]}}